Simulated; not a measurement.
{"formula": "Al0.867Rh0.133P", "space_group": "F-43m", "property": "random alloy", "of": {"alloy": "Al1-xRhxP", "x": 0.133}, "method": {"name": "r²SCAN on a special quasirandom cell of 60 atoms, at 0 K and without the entropy of mixing; the gap is HSE06's without spin–orbit coupling, from that cell's highest filled level to its lowest empty one", "program": "The DFT code, and icet 4.0 for the arrangement", "known_error": "In our tests on 13 compounds of Ru, Rh or Os without moments, to which it gave under 2.3 eV, HSE06's gap was always wider than the measured one, by 0.35 eV on average."}, "notes": ["The gap is that of one small arrangement, whose outermost levels may lie on a few atoms, so it can differ in a larger cell.", "The cell holds only 4 Rh atoms, so it is a rough stand-in for a random alloy.", "The distances are means over each shared site's 4 nearest atoms.", "The formation energy is relative to fcc Al, fcc Rh and black P (measured enthalpies usually start from red P or else from white P, which lies higher)."], "caution": "Some of these results are doubtful; see the notes after them.", "values": {"band_gap_eV": 0.22, "mixing_energy_meV_per_atom": 91.1, "interaction_parameter_eV_per_shared_site": 1.578, "formation_energy_eV_per_atom": -0.622, "density_g_per_cm3": 2.8, "volume_Å3_per_atom": 20.2, "volume_above_vegards_law_percent": 0.2, "mean_nearest_neighbour_distances_Å": {"Al–P": 2.37, "Rh–P": 2.28}}, "structure": {"cell": {"a": 5.447}, "sites": [[{"Al": 0.867, "Rh": 0.133}, "4a", 0, 0, 0], ["P", "4c", 0.25, 0.25, 0.25]], "relaxed_in": "r²SCAN", "starting_structure": "one between the relaxed AlP and RhP, both begun in the structure of AlP, which is a measured one from the Crystallography Open Database"}, "ground_state": {"method": "r²SCAN", "program": "dft", "energy_above_hull_meV_per_atom": 141}, "notes_on_the_results": {"notes": ["By a learned potential, RhP would distort in this structure and gain 99 meV per atom. Its energy and volume leave that out, while the alloy's cell was free to distort, so the mixing energy may be too low, and the departure from Vegard's law may be the distortion's.", "Among measured and predicted phases the hull is of AlP (F-43m), RhP2 (P2_1/c) and RhAl (Pm-3m), and lies 50 meV per atom below the end members in this structure, from which the mixing energy is taken.", "The mixing energy takes the end members on the cell's own k-points, and would be 91.1 meV per atom with them on their usual meshes. In our tests on small cells of metals, the k-points left errors of up to 4 meV per atom in the mixing energy.", "Neither end member was found to have moments, and the cell was calculated without spin. Another cell, which was started with parallel spins on Rh, gave a mixing energy of 91.2 meV per atom, at x = 0.133.", "The structure is the supercell's average, in AlP's symmetry, and the atoms lie up to 0.23 Å from its sites. A learned potential took the relaxation's first steps, and DFT finished it."]}, "run_times": {"this_property": ["The learned potential PET-MAD, first guess at the structure, which DFT may not use, 2 runs (2 atoms): 13 to 14 s each on 4 vCPUs (AMD EPYC).", "r²SCAN single point, 2 runs (2 atoms): 3 s (6×6×6 k-mesh, spin-polarised) and 4 s (1,024 k-points) on 4 vCPUs (Intel Xeon).", "r²SCAN relaxation (2 atoms, 6×6×6 k-mesh, 4 steps): 3 s on 4 vCPUs (Intel Xeon).", "r²SCAN single point with band energies, 4 runs (2 atoms, 6×6×6 k-mesh): from 3 s (bands at 27 k-points) to 4 s (bands at 68 k-points) on 4 vCPUs (Intel Xeon), summing to 13 s.", "r²SCAN single point, 7 runs (2 atoms): from 4 s (12×12×12 k-mesh, spin-polarised, light settings) to 16 s (2,880 k-points) on 4 vCPUs (AMD EPYC), summing to 55 s.", "r²SCAN single point, 2 runs (60 atoms, 96 k-points): 92 to 99 s each on 16 vCPUs (AMD EPYC).", "r²SCAN relaxation, 4 runs (2 atoms): from 6 s (1,024 k-points, 2 steps) to 9 s (14×14×14 k-mesh, 4 steps) on 4 vCPUs (AMD EPYC), summing to 30 s.", "r²SCAN relaxation, 3 runs (60 atoms, 36 k-points): from 71 s (4 steps) to 4.5 min (spin-polarised, 6 steps) on 16 vCPUs (AMD EPYC), summing to 9.9 min.", "r²SCAN single point with band energies (2 atoms, 11×11×11 k-mesh, bands at 199 k-points): 5 s on 4 vCPUs (AMD EPYC).", "r²SCAN single point with band energies, 3 runs (60 atoms, 48 k-points): from 92 s (bands at 45 k-points) to 3.1 min (bands at 155 k-points) on 16 vCPUs (AMD EPYC), summing to 6.8 min.", "The learned potential PET-OMat, relaxations of the shaken end members, with the choice of their supercell (60 atoms): 1.7 min on 4 vCPUs (AMD EPYC).", "icet and the learned potential PET-OMat, search for a special quasirandom structure, and its relaxation to start DFT from (60 atoms): 43 s on 4 vCPUs (AMD EPYC).", "r²SCAN relaxation, unconverged, 2 runs (60 atoms, 36 k-points, 6 steps): 2.3 min and 5.6 min (spin-polarised) on 16 vCPUs (AMD EPYC).", "HSE06 single point with band energies, 3 runs (60 atoms, 8 k-points): from 88 s (bands at 5 k-points) to 3.2 min (bands at 14 k-points) on 32 vCPUs, summing to 7.8 min.", "Together these used 12 vCPU-hours.", "Its runs, timed or not, include those on its pure end members."]}}